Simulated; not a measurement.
{"material": "amorphous Y₀.₈Ba₀.₂O₁.₄ on 4H-SiC", "family": "amorphous insulators on GaN and silicon carbide", "design": {"channel": "4H-SiC", "host": "Y", "guest": "Ba", "share": 0.2, "nitrogen": 0}, "what": "one periodic stack of amorphous Y₀.₈Ba₀.₂O₁.₄ and 4H-SiC(0001), with two interfaces", "formula": "Ba7Y28C120H24O61Si120", "method": "Quenched from the melt with the learned potential PET-MAD, and partly relaxed in r²SCAN with the channel's inner planes held. The barriers use this stack's line-up, HSE06 edges for the channel, and dielectric-dependent PBE0 edges for the vibrating glass. The channel is two mirrored halves, whose backs are capped with hydrogen and face each other across a gap.", "check_against_measurements": {"summary": "Barriers for holes were compared with 18 photoemission values from three groups, mostly of simple oxides on GaN. A change of insulator within one group's values was 0.63 eV off, against 1.03 eV for predicting no change, but among the metal oxides alone it was hardly better than predicting no change. Barriers for electrons failed the same check (1.6 eV off, no better than no change), and oxynitrides, the interface's own dipole and the other properties are unchecked.", "properties": {"barrier for holes": {"bar": "missed, with an error in a change of 0.63 eV, where 0.5 was allowed and predicting no change gives 1.03", "least_change_taken_as_resolved": "0.65 eV"}}, "failed": {"barrier for electrons": "an error in a change of 1.63 eV, against a bar of 0.50 and 1.60 for predicting no change"}}, "known_limit": "Against 12 measured cases on GaN and SiC, ten of this method's conduction edges were within about 0.8 eV, as often high as low. MgO's was about 3 eV too low, and that of an oxide of Al and Ti 1.5 eV too high. So a change in the barrier for electrons between insulators was no better than predicting none.", "caveats": ["By our own rule, a cell is partly crystallised if its cations' strongest Bragg peak is over half a perfect crystal's. Glassy ones have 0.15 to 0.4 of it, and some lie between.", "The hybrid's gaps of these glasses can miss those of real films by about 2 eV either way. Silica's is 9.9 eV against a measured 8.9 (Afanas'ev and Stesmans, 2000), and MgO's barriers on GaN are 2.3 eV for holes and 0.1 for electrons, against a measured 1.2 and 2.8 (Supardan and colleagues, 2019)."], "quench_ps": 13.8, "partly_crystallised": false, "strongest_bragg_peak_of_the_cations": 0.439, "barriers_ev": {"electrons": -0.319, "holes": 2.481}, "r2scan_gap_at_one_k_point_ev": 1.626, "largest_force_left_ev_angstrom": 0.092, "structure_from_learned_potential": {"lattice_angstrom": [[9.228, 5.328, 0.0], [-9.228, 5.328, 0.0], [0.0, 0.0, 46.549]], "sites_fractional": [["Si", 0.0066, 0.5107, 0.5889], ["Si", 0.1678, 0.8361, 0.5879], ["Si", 0.9988, 0.9951, 0.5892], ["Si", 0.1681, 0.3382, 0.59], ["Si", 0.3347, 0.6722, 0.5891], ["Si", 0.3328, 0.1691, 0.589], ["Si", 0.5023, 0.5065, 0.5885], ["Si", 0.6691, 0.8366, 0.5908], ["Si", 0.4993, 0.0026, 0.5894], ["Si", 0.6832, 0.3348, 0.5886], ["Si", 0.8299, 0.6666, 0.59], ["Si", 0.8405, 0.1687, 0.5904], ["C", 0.1704, 0.672, 0.5745], ["C", 0.3339, 0.0041, 0.5751], ["C", 0.166, 0.169, 0.5763], ["C", 0.3339, 0.502, 0.5756], ["C", 0.5029, 0.8372, 0.5761], ["C", 0.5067, 0.3362, 0.5774], ["C", 0.6679, 0.6704, 0.5756], ["C", 0.8357, 0.0014, 0.5761], ["C", 0.6714, 0.1649, 0.5756], ["C", 0.8384, 0.5058, 0.5751], ["C", 0.9982, 0.8306, 0.5753], ["C", 0.0028, 0.339, 0.5763], ["Si", 0.1672, 0.6674, 0.5344], ["Si", 0.3334, 0.0007, 0.5346], ["Si", 0.1662, 0.1671, 0.5351], ["Si", 0.3331, 0.5002, 0.5349], ["Si", 0.5008, 0.8341, 0.5352], ["Si", 0.5014, 0.3337, 0.5354], ["Si", 0.6671, 0.6677, 0.5349], ["Si", 0.8333, 0.0001, 0.5352], ["Si", 0.6676, 0.1659, 0.535], ["Si", 0.8343, 0.5014, 0.5347], ["Si", 0.999, 0.8324, 0.5348], ["Si", 0.0004, 0.3342, 0.5352], ["C", 0.1667, 0.5, 0.5212], ["C", 0.3333, 0.8333, 0.5212], ["C", 0.1667, 1.0, 0.5212], ["C", 0.3333, 0.3333, 0.5212], ["C", 0.5, 0.6667, 0.5212], ["C", 0.5, 0.1667, 0.5212], ["C", 0.6667, 0.5, 0.5212], ["C", 0.8333, 0.8333, 0.5212], ["C", 0.6667, 1.0, 0.5212], ["C", 0.8333, 0.3333, 0.5212], ["C", 0.0, 0.6667, 0.5212], ["C", 0.0, 0.1667, 0.5212], ["Si", 0.1667, 0.5, 0.4805], ["Si", 0.3333, 0.8333, 0.4805], ["Si", 0.1667, 1.0, 0.4805], ["Si", 0.3333, 0.3333, 0.4805], ["Si", 0.5, 0.6667, 0.4805], ["Si", 0.5, 0.1667, 0.4805], ["Si", 0.6667, 0.5, 0.4805], ["Si", 0.8333, 0.8333, 0.4805], ["Si", 0.6667, 1.0, 0.4805], ["Si", 0.8333, 0.3333, 0.4805], ["Si", 0.0, 0.6667, 0.4805], ["Si", 0.0, 0.1667, 0.4805], ["C", 0.1667, 0.6667, 0.467], ["C", 0.3333, 0.0, 0.467], ["C", 0.1667, 0.1667, 0.467], ["C", 0.3333, 0.5, 0.467], ["C", 0.5, 0.8333, 0.467], ["C", 0.5, 0.3333, 0.467], ["C", 0.6667, 0.6667, 0.467], ["C", 0.8333, 0.0, 0.467], ["C", 0.6667, 0.1667, 0.467], ["C", 0.8333, 0.5, 0.467], ["C", 0.0, 0.8333, 0.467], ["C", 0.0, 0.3333, 0.467], ["Si", 0.1667, 0.6667, 0.4264], ["Si", 0.3333, 0.0, 0.4264], ["Si", 0.1667, 0.1667, 0.4264], ["Si", 0.3333, 0.5, 0.4264], ["Si", 0.5, 0.8333, 0.4264], ["Si", 0.5, 0.3333, 0.4264], ["Si", 0.6667, 0.6667, 0.4264], ["Si", 0.8333, 0.0, 0.4264], ["Si", 0.6667, 0.1667, 0.4264], ["Si", 0.8333, 0.5, 0.4264], ["Si", 0.0, 0.8333, 0.4264], ["Si", 0.0, 0.3333, 0.4264], ["C", 1.0, 0.5, 0.413], ["C", 0.1667, 0.8333, 0.413], ["C", 0.0, 0.0, 0.413], ["C", 0.1667, 0.3333, 0.413], ["C", 0.3333, 0.6667, 0.413], ["C", 0.3333, 0.1667, 0.413], ["C", 0.5, 0.5, 0.413], ["C", 0.6667, 0.8333, 0.413], ["C", 0.5, 1.0, 0.413], ["C", 0.6667, 0.3333, 0.413], ["C", 0.8333, 0.6667, 0.413], ["C", 0.8333, 0.1667, 0.413], ["Si", 1.0, 0.5, 0.3724], ["Si", 0.1667, 0.8333, 0.3724], ["Si", 0.0, 0.0, 0.3724], ["Si", 0.1667, 0.3333, 0.3724], ["Si", 0.3333, 0.6667, 0.3724], ["Si", 0.3333, 0.1667, 0.3724], ["Si", 0.5, 0.5, 0.3724], ["Si", 0.6667, 0.8333, 0.3724], ["Si", 0.5, 1.0, 0.3724], ["Si", 0.6667, 0.3333, 0.3724], ["Si", 0.8333, 0.6667, 0.3724], ["Si", 0.8333, 0.1667, 0.3724], ["C", 0.1667, 0.6667, 0.3588], ["C", 0.3333, 0.0, 0.3588], ["C", 0.1667, 0.1667, 0.3588], ["C", 0.3333, 0.5, 0.3588], ["C", 0.5, 0.8333, 0.3588], ["C", 0.5, 0.3333, 0.3588], ["C", 0.6667, 0.6667, 0.3588], ["C", 0.8333, 0.0, 0.3588], ["C", 0.6667, 0.1667, 0.3588], ["C", 0.8333, 0.5, 0.3588], ["C", 0.0, 0.8333, 0.3588], ["C", 0.0, 0.3333, 0.3588], ["H", 0.1667, 0.6667, 0.3358], ["H", 0.3333, 0.0, 0.3358], ["H", 0.1667, 0.1667, 0.3358], ["H", 0.3333, 0.5, 0.3358], ["H", 0.5, 0.8333, 0.3358], ["H", 0.5, 0.3333, 0.3358], ["H", 0.6667, 0.6667, 0.3358], ["H", 0.8333, 0.0, 0.3358], ["H", 0.6667, 0.1667, 0.3358], ["H", 0.8333, 0.5, 0.3358], ["H", 0.0, 0.8333, 0.3358], ["H", 0.0, 0.3333, 0.3358], ["Si", 0.9991, 0.4953, 0.9976], ["Si", 0.169, 0.8387, 0.9968], ["Si", 0.0027, 0.0018, 0.9995], ["Si", 0.168, 0.3337, 0.9995], ["Si", 0.3343, 0.6664, 0.009], ["Si", 0.3402, 0.1738, 0.9998], ["Si", 0.5029, 0.5029, 0.0], ["Si", 0.6723, 0.8326, 0.9978], ["Si", 0.5049, 0.0095, 0.9982], ["Si", 0.6692, 0.3382, 0.0003], ["Si", 0.8386, 0.6689, 0.9987], ["Si", 0.8342, 0.1684, 0.9991], ["C", 0.166, 0.668, 0.0116], ["C", 0.3352, 0.0013, 0.0123], ["C", 0.1693, 0.1685, 0.0133], ["C", 0.3343, 0.4997, 0.0146], ["C", 0.5036, 0.8364, 0.0117], ["C", 0.5031, 0.3379, 0.0143], ["C", 0.6713, 0.6692, 0.0132], ["C", 0.8341, 0.0009, 0.0126], ["C", 0.6694, 0.1694, 0.0136], ["C", 0.839, 0.5034, 0.0131], ["C", 0.0042, 0.8354, 0.0127], ["C", 0.0011, 0.3335, 0.013], ["Si", 0.165, 0.6669, 0.0542], ["Si", 0.3333, 0.0004, 0.0533], ["Si", 0.1667, 0.1666, 0.0537], ["Si", 0.3333, 0.4987, 0.0551], ["Si", 0.502, 0.8351, 0.0542], ["Si", 0.5008, 0.3341, 0.0542], ["Si", 0.6684, 0.6674, 0.0536], ["Si", 0.8336, 0.0, 0.0535], ["Si", 0.667, 0.1673, 0.0538], ["Si", 0.8342, 0.5004, 0.0536], ["Si", 0.001, 0.834, 0.0534], ["Si", 0.9992, 0.3329, 0.0536], ["C", 0.1667, 0.5, 0.0675], ["C", 0.3333, 0.8333, 0.0675], ["C", 0.1667, 1.0, 0.0675], ["C", 0.3333, 0.3333, 0.0675], ["C", 0.5, 0.6667, 0.0675], ["C", 0.5, 0.1667, 0.0675], ["C", 0.6667, 0.5, 0.0675], ["C", 0.8333, 0.8333, 0.0675], ["C", 0.6667, 1.0, 0.0675], ["C", 0.8333, 0.3333, 0.0675], ["C", 0.0, 0.6667, 0.0675], ["C", 0.0, 0.1667, 0.0675], ["Si", 0.1667, 0.5, 0.1082], ["Si", 0.3333, 0.8333, 0.1082], ["Si", 0.1667, 1.0, 0.1082], ["Si", 0.3333, 0.3333, 0.1082], ["Si", 0.5, 0.6667, 0.1082], ["Si", 0.5, 0.1667, 0.1082], ["Si", 0.6667, 0.5, 0.1082], ["Si", 0.8333, 0.8333, 0.1082], ["Si", 0.6667, 1.0, 0.1082], ["Si", 0.8333, 0.3333, 0.1082], ["Si", 0.0, 0.6667, 0.1082], ["Si", 0.0, 0.1667, 0.1082], ["C", 0.1667, 0.6667, 0.1217], ["C", 0.3333, 0.0, 0.1217], ["C", 0.1667, 0.1667, 0.1217], ["C", 0.3333, 0.5, 0.1217], ["C", 0.5, 0.8333, 0.1217], ["C", 0.5, 0.3333, 0.1217], ["C", 0.6667, 0.6667, 0.1217], ["C", 0.8333, 0.0, 0.1217], ["C", 0.6667, 0.1667, 0.1217], ["C", 0.8333, 0.5, 0.1217], ["C", 0.0, 0.8333, 0.1217], ["C", 0.0, 0.3333, 0.1217], ["Si", 0.1667, 0.6667, 0.1623], ["Si", 0.3333, 0.0, 0.1623], ["Si", 0.1667, 0.1667, 0.1623], ["Si", 0.3333, 0.5, 0.1623], ["Si", 0.5, 0.8333, 0.1623], ["Si", 0.5, 0.3333, 0.1623], ["Si", 0.6667, 0.6667, 0.1623], ["Si", 0.8333, 0.0, 0.1623], ["Si", 0.6667, 0.1667, 0.1623], ["Si", 0.8333, 0.5, 0.1623], ["Si", 0.0, 0.8333, 0.1623], ["Si", 0.0, 0.3333, 0.1623], ["C", 1.0, 0.5, 0.1757], ["C", 0.1667, 0.8333, 0.1757], ["C", 0.0, 0.0, 0.1757], ["C", 0.1667, 0.3333, 0.1757], ["C", 0.3333, 0.6667, 0.1757], ["C", 0.3333, 0.1667, 0.1757], ["C", 0.5, 0.5, 0.1757], ["C", 0.6667, 0.8333, 0.1757], ["C", 0.5, 1.0, 0.1757], ["C", 0.6667, 0.3333, 0.1757], ["C", 0.8333, 0.6667, 0.1757], ["C", 0.8333, 0.1667, 0.1757], ["Si", 1.0, 0.5, 0.2164], ["Si", 0.1667, 0.8333, 0.2164], ["Si", 0.0, 0.0, 0.2164], ["Si", 0.1667, 0.3333, 0.2164], ["Si", 0.3333, 0.6667, 0.2164], ["Si", 0.3333, 0.1667, 0.2164], ["Si", 0.5, 0.5, 0.2164], ["Si", 0.6667, 0.8333, 0.2164], ["Si", 0.5, 1.0, 0.2164], ["Si", 0.6667, 0.3333, 0.2164], ["Si", 0.8333, 0.6667, 0.2164], ["Si", 0.8333, 0.1667, 0.2164], ["C", 0.1667, 0.6667, 0.2299], ["C", 0.3333, 0.0, 0.2299], ["C", 0.1667, 0.1667, 0.2299], ["C", 0.3333, 0.5, 0.2299], ["C", 0.5, 0.8333, 0.2299], ["C", 0.5, 0.3333, 0.2299], ["C", 0.6667, 0.6667, 0.2299], ["C", 0.8333, 0.0, 0.2299], ["C", 0.6667, 0.1667, 0.2299], ["C", 0.8333, 0.5, 0.2299], ["C", 0.0, 0.8333, 0.2299], ["C", 0.0, 0.3333, 0.2299], ["H", 0.1667, 0.6667, 0.2529], ["H", 0.3333, 0.0, 0.2529], ["H", 0.1667, 0.1667, 0.2529], ["H", 0.3333, 0.5, 0.2529], ["H", 0.5, 0.8333, 0.2529], ["H", 0.5, 0.3333, 0.2529], ["H", 0.6667, 0.6667, 0.2529], ["H", 0.8333, 0.0, 0.2529], ["H", 0.6667, 0.1667, 0.2529], ["H", 0.8333, 0.5, 0.2529], ["H", 0.0, 0.8333, 0.2529], ["H", 0.0, 0.3333, 0.2529], ["O", 0.0115, 0.0678, 0.7444], ["Y", 0.9749, 0.6283, 0.9291], ["O", 0.8934, 0.501, 0.6821], ["O", 0.6746, 0.8363, 0.6258], ["O", 0.4173, 0.606, 0.7926], ["O", 0.12, 0.293, 0.7926], ["O", 0.7908, 0.0016, 0.8393], ["Y", 0.5185, 0.5086, 0.7648], ["Y", 0.8478, 0.0079, 0.9326], ["O", 0.9965, 0.432, 0.7473], ["O", 0.7433, 0.7094, 0.784], ["Y", 0.8395, 0.2192, 0.8577], ["O", 0.5248, 0.4672, 0.6789], ["O", 0.4898, 0.6257, 0.9066], ["O", 0.6062, 0.6556, 0.844], ["Y", 0.04, 0.4461, 0.7977], ["Y", 0.6514, 0.6107, 0.9338], ["O", 0.1666, 0.3425, 0.6264], ["Y", 0.8681, 0.5198, 0.7271], ["Y", 0.3459, 0.5378, 0.6538], ["O", 0.0019, 0.0004, 0.9644], ["Y", 0.0002, 0.6953, 0.6536], ["O", 0.8646, 0.2348, 0.9062], ["O", 0.0675, 0.4209, 0.8473], ["Ba", 0.6539, 0.0141, 0.6621], ["Y", 0.6829, 0.7018, 0.6622], ["O", 0.0582, 0.9918, 0.8051], ["Y", 0.4324, 0.2745, 0.7102], ["O", 0.1665, 0.8389, 0.623], ["Y", 0.9707, 0.7704, 0.7917], ["Y", 0.0772, 0.2951, 0.7232], ["O", 0.2822, 0.0142, 0.8954], ["O", 0.0142, 0.5314, 0.6242], ["O", 0.5056, 0.7378, 0.6772], ["O", 0.5168, 0.0169, 0.9635], ["O", 0.9971, 0.9784, 0.624], ["Y", 0.7869, 0.8425, 0.7402], ["O", 0.6713, 0.3425, 0.9661], ["Y", 0.5436, 0.3429, 0.6439], ["O", 0.3272, 0.671, 0.6235], ["O", 0.3085, 0.3568, 0.7388], ["Y", 0.6794, 0.2066, 0.9349], ["O", 0.1453, 0.575, 0.9092], ["Ba", 0.5943, 0.198, 0.7815], ["Y", 0.0763, 0.3584, 0.9275], ["O", 0.3117, 0.0785, 0.742], ["O", 0.434, 0.313, 0.7958], ["O", 0.0707, 0.1387, 0.912], ["Y", 0.2263, 0.1735, 0.774], ["O", 0.1708, 0.4581, 0.6863], ["O", 0.3943, 0.7996, 0.857], ["O", 0.9699, 0.7447, 0.7454], ["O", 0.0063, 0.493, 0.9624], ["Y", 0.1523, 0.6442, 0.8638], ["O", 0.3503, 0.1816, 0.9654], ["O", 0.5747, 0.6797, 0.7338], ["O", 0.5057, 0.1751, 0.6771], ["O", 0.7134, 0.9561, 0.7721], ["O", 0.8443, 0.6705, 0.9636], ["O", 0.7959, 0.8289, 0.9034], ["O", 0.0033, 0.7054, 0.8812], ["Y", 0.4596, 0.0164, 0.8741], ["O", 0.5027, 0.5128, 0.624], ["O", 0.9348, 0.1834, 0.685], ["O", 0.4923, 0.5127, 0.9661], ["O", 0.0357, 0.641, 0.816], ["Ba", 0.3942, 0.7573, 0.9397], ["O", 0.2153, 0.127, 0.6845], ["Y", 0.9077, 0.0918, 0.7967], ["Ba", 0.3383, 0.4351, 0.8354], ["O", 0.8385, 0.259, 0.8063], ["O", 0.1774, 0.8303, 0.685], ["Ba", 0.0277, 0.9521, 0.8686], ["Y", 0.3182, 0.0006, 0.6539], ["Y", 0.6113, 0.7869, 0.8077], ["O", 0.8342, 0.171, 0.9635], ["O", 0.6397, 0.3949, 0.7417], ["Y", 0.1973, 0.0519, 0.9359], ["O", 0.8168, 0.6597, 0.626], ["O", 0.165, 0.8358, 0.9611], ["O", 0.3297, 0.174, 0.625], ["O", 0.1771, 0.3465, 0.9653], ["Ba", 0.3574, 0.6898, 0.7213], ["Y", 0.1095, 0.9406, 0.7153], ["Y", 0.0713, 0.1435, 0.6535], ["O", 0.6726, 0.8295, 0.9626], ["Ba", 0.746, 0.517, 0.8609], ["O", 0.7143, 0.3365, 0.6232], ["Y", 0.9558, 0.3675, 0.6568], ["Y", 0.604, 0.7963, 0.8782], ["O", 0.4867, 0.0082, 0.6242], ["O", 0.7507, 0.4877, 0.9131], ["O", 0.8706, 0.8165, 0.6922], ["O", 0.5917, 0.9812, 0.9048], ["O", 0.6389, 0.2212, 0.8577], ["O", 0.8606, 0.175, 0.6258]]}, "structure_after_r2scan": {"lattice_angstrom": [[9.228, 5.328, 0.0], [-9.228, 5.328, 0.0], [0.0, 0.0, 46.549]], "sites_fractional": [["Si", 0.0041, 0.5054, 0.5887], ["Si", 0.1641, 0.8313, 0.5874], ["Si", 0.9971, 0.9925, 0.5888], ["Si", 0.165, 0.3332, 0.5892], ["Si", 0.3326, 0.6688, 0.5891], ["Si", 0.3297, 0.1654, 0.5888], ["Si", 0.5001, 0.5029, 0.5887], ["Si", 0.6661, 0.8332, 0.5905], ["Si", 0.4956, 0.9996, 0.5894], ["Si", 0.6803, 0.332, 0.5889], ["Si", 0.8276, 0.6639, 0.5894], ["Si", 0.836, 0.1637, 0.5899], ["C", 0.168, 0.6678, 0.5745], ["C", 0.3306, 0.0004, 0.575], ["C", 0.1641, 0.1656, 0.5758], ["C", 0.3321, 0.4991, 0.5757], ["C", 0.5004, 0.8347, 0.5762], ["C", 0.5044, 0.3332, 0.5776], ["C", 0.6651, 0.6672, 0.5755], ["C", 0.8333, 0.9979, 0.5759], ["C", 0.6681, 0.1623, 0.5757], ["C", 0.8362, 0.5024, 0.5752], ["C", 0.996, 0.8282, 0.5749], ["C", 0.9996, 0.3345, 0.5761], ["Si", 0.1668, 0.6668, 0.5344], ["Si", 0.3328, 0.0, 0.5346], ["Si", 0.1659, 0.1664, 0.5349], ["Si", 0.3329, 0.4999, 0.5349], ["Si", 0.5004, 0.8338, 0.5353], ["Si", 0.5012, 0.3333, 0.5354], ["Si", 0.6665, 0.6672, 0.5349], ["Si", 0.8329, 0.9995, 0.5351], ["Si", 0.6671, 0.1654, 0.535], ["Si", 0.8341, 0.5009, 0.5347], ["Si", 0.9987, 0.8319, 0.5346], ["Si", 0.9999, 0.3336, 0.5351], ["C", 0.1667, 0.5, 0.5212], ["C", 0.3333, 0.8333, 0.5212], ["C", 0.1667, 1.0, 0.5212], ["C", 0.3333, 0.3333, 0.5212], ["C", 0.5, 0.6667, 0.5212], ["C", 0.5, 0.1667, 0.5212], ["C", 0.6667, 0.5, 0.5212], ["C", 0.8333, 0.8333, 0.5212], ["C", 0.6667, 1.0, 0.5212], ["C", 0.8333, 0.3333, 0.5212], ["C", 0.0, 0.6667, 0.5212], ["C", 0.0, 0.1667, 0.5212], ["Si", 0.1667, 0.5, 0.4805], ["Si", 0.3333, 0.8333, 0.4805], ["Si", 0.1667, 1.0, 0.4805], ["Si", 0.3333, 0.3333, 0.4805], ["Si", 0.5, 0.6667, 0.4805], ["Si", 0.5, 0.1667, 0.4805], ["Si", 0.6667, 0.5, 0.4805], ["Si", 0.8333, 0.8333, 0.4805], ["Si", 0.6667, 1.0, 0.4805], ["Si", 0.8333, 0.3333, 0.4805], ["Si", 0.0, 0.6667, 0.4805], ["Si", 0.0, 0.1667, 0.4805], ["C", 0.1667, 0.6667, 0.467], ["C", 0.3333, 0.0, 0.467], ["C", 0.1667, 0.1667, 0.467], ["C", 0.3333, 0.5, 0.467], ["C", 0.5, 0.8333, 0.467], ["C", 0.5, 0.3333, 0.467], ["C", 0.6667, 0.6667, 0.467], ["C", 0.8333, 0.0, 0.467], ["C", 0.6667, 0.1667, 0.467], ["C", 0.8333, 0.5, 0.467], ["C", 0.0, 0.8333, 0.467], ["C", 0.0, 0.3333, 0.467], ["Si", 0.1667, 0.6667, 0.4264], ["Si", 0.3333, 0.0, 0.4264], ["Si", 0.1667, 0.1667, 0.4264], ["Si", 0.3333, 0.5, 0.4264], ["Si", 0.5, 0.8333, 0.4264], ["Si", 0.5, 0.3333, 0.4264], ["Si", 0.6667, 0.6667, 0.4264], ["Si", 0.8333, 0.0, 0.4264], ["Si", 0.6667, 0.1667, 0.4264], ["Si", 0.8333, 0.5, 0.4264], ["Si", 0.0, 0.8333, 0.4264], ["Si", 0.0, 0.3333, 0.4264], ["C", 1.0, 0.5, 0.413], ["C", 0.1667, 0.8333, 0.413], ["C", 0.0, 0.0, 0.413], ["C", 0.1667, 0.3333, 0.413], ["C", 0.3333, 0.6667, 0.413], ["C", 0.3333, 0.1667, 0.413], ["C", 0.5, 0.5, 0.413], ["C", 0.6667, 0.8333, 0.413], ["C", 0.5, 1.0, 0.413], ["C", 0.6667, 0.3333, 0.413], ["C", 0.8333, 0.6667, 0.413], ["C", 0.8333, 0.1667, 0.413], ["Si", 1.0, 0.5, 0.3724], ["Si", 0.1667, 0.8333, 0.3724], ["Si", 0.0, 0.0, 0.3724], ["Si", 0.1667, 0.3333, 0.3724], ["Si", 0.3333, 0.6667, 0.3724], ["Si", 0.3333, 0.1667, 0.3724], ["Si", 0.5, 0.5, 0.3724], ["Si", 0.6667, 0.8333, 0.3724], ["Si", 0.5, 1.0, 0.3724], ["Si", 0.6667, 0.3333, 0.3724], ["Si", 0.8333, 0.6667, 0.3724], ["Si", 0.8333, 0.1667, 0.3724], ["C", 0.1667, 0.6667, 0.3588], ["C", 0.3333, 0.0, 0.3588], ["C", 0.1667, 0.1667, 0.3588], ["C", 0.3333, 0.5, 0.3588], ["C", 0.5, 0.8333, 0.3588], ["C", 0.5, 0.3333, 0.3588], ["C", 0.6667, 0.6667, 0.3588], ["C", 0.8333, 0.0, 0.3588], ["C", 0.6667, 0.1667, 0.3588], ["C", 0.8333, 0.5, 0.3588], ["C", 0.0, 0.8333, 0.3588], ["C", 0.0, 0.3333, 0.3588], ["H", 0.1667, 0.6667, 0.3358], ["H", 0.3333, 0.0, 0.3358], ["H", 0.1667, 0.1667, 0.3358], ["H", 0.3333, 0.5, 0.3358], ["H", 0.5, 0.8333, 0.3358], ["H", 0.5, 0.3333, 0.3358], ["H", 0.6667, 0.6667, 0.3358], ["H", 0.8333, 0.0, 0.3358], ["H", 0.6667, 0.1667, 0.3358], ["H", 0.8333, 0.5, 0.3358], ["H", 0.0, 0.8333, 0.3358], ["H", 0.0, 0.3333, 0.3358], ["Si", 0.9957, 0.4949, 0.9979], ["Si", 0.1643, 0.8374, 0.9967], ["Si", 0.9975, 0.9992, 0.9996], ["Si", 0.1641, 0.3318, 0.9991], ["Si", 0.3312, 0.664, 0.0093], ["Si", 0.3369, 0.1708, 0.9993], ["Si", 0.4983, 0.4996, 0.0003], ["Si", 0.6663, 0.8295, 0.9984], ["Si", 0.4997, 0.0042, 0.9991], ["Si", 0.6661, 0.3358, 0.9999], ["Si", 0.8329, 0.6666, 0.9985], ["Si", 0.8306, 0.1671, 0.9992], ["C", 0.1636, 0.6672, 0.0113], ["C", 0.3315, 0.9994, 0.0124], ["C", 0.1662, 0.1666, 0.0128], ["C", 0.3302, 0.497, 0.0146], ["C", 0.5, 0.8337, 0.0125], ["C", 0.5001, 0.3351, 0.0139], ["C", 0.6669, 0.6665, 0.0132], ["C", 0.8301, 0.9993, 0.0125], ["C", 0.6657, 0.1672, 0.0134], ["C", 0.835, 0.5018, 0.0129], ["C", 0.9993, 0.8332, 0.0126], ["C", 0.9979, 0.3323, 0.0128], ["Si", 0.1649, 0.6668, 0.0543], ["Si", 0.3326, 0.0002, 0.0533], ["Si", 0.1663, 0.1663, 0.0534], ["Si", 0.3327, 0.4983, 0.0552], ["Si", 0.5012, 0.8343, 0.0546], ["Si", 0.5004, 0.3336, 0.0539], ["Si", 0.6678, 0.6668, 0.0536], ["Si", 0.833, 0.9997, 0.0534], ["Si", 0.6665, 0.1672, 0.0537], ["Si", 0.8334, 0.5, 0.0534], ["Si", 0.0003, 0.8336, 0.0533], ["Si", 0.9986, 0.3324, 0.0535], ["C", 0.1667, 0.5, 0.0675], ["C", 0.3333, 0.8333, 0.0675], ["C", 0.1667, 1.0, 0.0675], ["C", 0.3333, 0.3333, 0.0675], ["C", 0.5, 0.6667, 0.0675], ["C", 0.5, 0.1667, 0.0675], ["C", 0.6667, 0.5, 0.0675], ["C", 0.8333, 0.8333, 0.0675], ["C", 0.6667, 1.0, 0.0675], ["C", 0.8333, 0.3333, 0.0675], ["C", 0.0, 0.6667, 0.0675], ["C", 0.0, 0.1667, 0.0675], ["Si", 0.1667, 0.5, 0.1082], ["Si", 0.3333, 0.8333, 0.1082], ["Si", 0.1667, 1.0, 0.1082], ["Si", 0.3333, 0.3333, 0.1082], ["Si", 0.5, 0.6667, 0.1082], ["Si", 0.5, 0.1667, 0.1082], ["Si", 0.6667, 0.5, 0.1082], ["Si", 0.8333, 0.8333, 0.1082], ["Si", 0.6667, 1.0, 0.1082], ["Si", 0.8333, 0.3333, 0.1082], ["Si", 0.0, 0.6667, 0.1082], ["Si", 0.0, 0.1667, 0.1082], ["C", 0.1667, 0.6667, 0.1217], ["C", 0.3333, 0.0, 0.1217], ["C", 0.1667, 0.1667, 0.1217], ["C", 0.3333, 0.5, 0.1217], ["C", 0.5, 0.8333, 0.1217], ["C", 0.5, 0.3333, 0.1217], ["C", 0.6667, 0.6667, 0.1217], ["C", 0.8333, 0.0, 0.1217], ["C", 0.6667, 0.1667, 0.1217], ["C", 0.8333, 0.5, 0.1217], ["C", 0.0, 0.8333, 0.1217], ["C", 0.0, 0.3333, 0.1217], ["Si", 0.1667, 0.6667, 0.1623], ["Si", 0.3333, 0.0, 0.1623], ["Si", 0.1667, 0.1667, 0.1623], ["Si", 0.3333, 0.5, 0.1623], ["Si", 0.5, 0.8333, 0.1623], ["Si", 0.5, 0.3333, 0.1623], ["Si", 0.6667, 0.6667, 0.1623], ["Si", 0.8333, 0.0, 0.1623], ["Si", 0.6667, 0.1667, 0.1623], ["Si", 0.8333, 0.5, 0.1623], ["Si", 0.0, 0.8333, 0.1623], ["Si", 0.0, 0.3333, 0.1623], ["C", 1.0, 0.5, 0.1757], ["C", 0.1667, 0.8333, 0.1757], ["C", 0.0, 0.0, 0.1757], ["C", 0.1667, 0.3333, 0.1757], ["C", 0.3333, 0.6667, 0.1757], ["C", 0.3333, 0.1667, 0.1757], ["C", 0.5, 0.5, 0.1757], ["C", 0.6667, 0.8333, 0.1757], ["C", 0.5, 1.0, 0.1757], ["C", 0.6667, 0.3333, 0.1757], ["C", 0.8333, 0.6667, 0.1757], ["C", 0.8333, 0.1667, 0.1757], ["Si", 1.0, 0.5, 0.2164], ["Si", 0.1667, 0.8333, 0.2164], ["Si", 0.0, 0.0, 0.2164], ["Si", 0.1667, 0.3333, 0.2164], ["Si", 0.3333, 0.6667, 0.2164], ["Si", 0.3333, 0.1667, 0.2164], ["Si", 0.5, 0.5, 0.2164], ["Si", 0.6667, 0.8333, 0.2164], ["Si", 0.5, 1.0, 0.2164], ["Si", 0.6667, 0.3333, 0.2164], ["Si", 0.8333, 0.6667, 0.2164], ["Si", 0.8333, 0.1667, 0.2164], ["C", 0.1667, 0.6667, 0.2299], ["C", 0.3333, 0.0, 0.2299], ["C", 0.1667, 0.1667, 0.2299], ["C", 0.3333, 0.5, 0.2299], ["C", 0.5, 0.8333, 0.2299], ["C", 0.5, 0.3333, 0.2299], ["C", 0.6667, 0.6667, 0.2299], ["C", 0.8333, 0.0, 0.2299], ["C", 0.6667, 0.1667, 0.2299], ["C", 0.8333, 0.5, 0.2299], ["C", 0.0, 0.8333, 0.2299], ["C", 0.0, 0.3333, 0.2299], ["H", 0.1667, 0.6667, 0.2529], ["H", 0.3333, 0.0, 0.2529], ["H", 0.1667, 0.1667, 0.2529], ["H", 0.3333, 0.5, 0.2529], ["H", 0.5, 0.8333, 0.2529], ["H", 0.5, 0.3333, 0.2529], ["H", 0.6667, 0.6667, 0.2529], ["H", 0.8333, 0.0, 0.2529], ["H", 0.6667, 0.1667, 0.2529], ["H", 0.8333, 0.5, 0.2529], ["H", 0.0, 0.8333, 0.2529], ["H", 0.0, 0.3333, 0.2529], ["O", 0.983, 0.0456, 0.7433], ["Y", 0.9481, 0.6141, 0.9286], ["O", 0.8647, 0.4851, 0.6816], ["O", 0.6688, 0.8302, 0.6257], ["O", 0.3845, 0.5752, 0.7923], ["O", 0.0839, 0.2644, 0.7931], ["O", 0.7551, 0.9787, 0.8401], ["Y", 0.4909, 0.4754, 0.7663], ["Y", 0.8318, 0.9992, 0.9337], ["O", 0.9667, 0.4082, 0.7463], ["O", 0.7087, 0.6702, 0.787], ["Y", 0.8041, 0.1982, 0.8577], ["O", 0.4998, 0.4462, 0.6791], ["O", 0.4632, 0.6239, 0.9085], ["O", 0.5628, 0.6317, 0.8459], ["Y", 0.0041, 0.4169, 0.7968], ["Y", 0.6332, 0.6134, 0.9341], ["O", 0.1606, 0.3318, 0.6254], ["Y", 0.8348, 0.493, 0.7267], ["Y", 0.3291, 0.5213, 0.6529], ["O", 0.9908, 0.9953, 0.9644], ["Y", 0.9902, 0.6803, 0.6524], ["O", 0.8314, 0.2156, 0.9061], ["O", 0.03, 0.3948, 0.8465], ["Ba", 0.6329, 0.9917, 0.6624], ["Y", 0.6673, 0.6865, 0.6607], ["O", 0.0206, 0.9635, 0.8045], ["Y", 0.4049, 0.2532, 0.7102], ["O", 0.1568, 0.8281, 0.6226], ["Y", 0.9377, 0.7424, 0.7916], ["Y", 0.0461, 0.2701, 0.7223], ["O", 0.2538, 0.0171, 0.8938], ["O", 0.0104, 0.5197, 0.6244], ["O", 0.4907, 0.7188, 0.6777], ["O", 0.5069, 0.0024, 0.9643], ["O", 0.9965, 0.9766, 0.6237], ["Y", 0.7619, 0.8135, 0.7393], ["O", 0.6701, 0.3374, 0.9655], ["Y", 0.5335, 0.3299, 0.6446], ["O", 0.325, 0.6659, 0.6236], ["O", 0.2783, 0.3341, 0.7393], ["Y", 0.6495, 0.1832, 0.9357], ["O", 0.1099, 0.5546, 0.9078], ["Ba", 0.554, 0.1658, 0.7833], ["Y", 0.0445, 0.3451, 0.9294], ["O", 0.2788, 0.0541, 0.7423], ["O", 0.3953, 0.2807, 0.797], ["O", 0.0474, 0.1312, 0.9124], ["Y", 0.1894, 0.1465, 0.7736], ["O", 0.1487, 0.4319, 0.6852], ["O", 0.3551, 0.7854, 0.8557], ["O", 0.9316, 0.7198, 0.7449], ["O", 0.0017, 0.4947, 0.9626], ["Y", 0.1168, 0.6217, 0.8625], ["O", 0.3461, 0.174, 0.9647], ["O", 0.5547, 0.6419, 0.7346], ["O", 0.4877, 0.1601, 0.678], ["O", 0.6818, 0.9212, 0.7719], ["O", 0.8318, 0.6668, 0.9632], ["O", 0.7678, 0.8243, 0.9029], ["O", 0.9762, 0.6938, 0.88], ["Y", 0.4216, 0.0026, 0.8726], ["O", 0.4995, 0.5069, 0.6244], ["O", 0.905, 0.1659, 0.6848], ["O", 0.4823, 0.5045, 0.9664], ["O", 0.0026, 0.6124, 0.8148], ["Ba", 0.359, 0.7413, 0.9408], ["O", 0.191, 0.1096, 0.6844], ["Y", 0.8701, 0.0635, 0.7972], ["Ba", 0.2993, 0.4041, 0.8358], ["O", 0.8022, 0.2299, 0.8051], ["O", 0.1574, 0.8172, 0.6842], ["Ba", 0.9972, 0.9407, 0.869], ["Y", 0.3016, 0.9899, 0.6534], ["Y", 0.577, 0.7536, 0.8076], ["O", 0.8281, 0.1698, 0.9632], ["O", 0.6085, 0.3642, 0.7429], ["Y", 0.1824, 0.0522, 0.9362], ["O", 0.813, 0.656, 0.6253], ["O", 0.158, 0.8358, 0.961], ["O", 0.3244, 0.1681, 0.6247], ["O", 0.1682, 0.3421, 0.9646], ["Ba", 0.3345, 0.6464, 0.7221], ["Y", 0.0823, 0.9203, 0.7143], ["Y", 0.0521, 0.1374, 0.6531], ["O", 0.661, 0.8236, 0.963], ["Ba", 0.7101, 0.5003, 0.8609], ["O", 0.7104, 0.3333, 0.6238], ["Y", 0.9244, 0.3495, 0.6561], ["Y", 0.5701, 0.7864, 0.8785], ["O", 0.4793, 0.0061, 0.6243], ["O", 0.7253, 0.4876, 0.9122], ["O", 0.8466, 0.8046, 0.6925], ["O", 0.5469, 0.9661, 0.9035], ["O", 0.604, 0.2005, 0.8549], ["O", 0.8508, 0.1643, 0.6254]]}, "definitions": "The barrier for holes is the channel's valence edge less the insulator's, and that for electrons is the insulator's conduction edge less the channel's. By our own rule, the glass's valence edge passes over one filled level for every 20 anions, which in oxides usually puts it 0.2 to 0.7 eV under the highest, and with nitrogen can put it further. Its conduction edge passes over up to as many empty levels that are spread over fewer than ten atoms.", "run_times": ["r²SCAN and HSE06 on the channel's crystal (8 atoms): 8 s on 16 vCPUs (Intel Xeon).", "melt, quench and vibrations of the glass with PET-MAD, 6 runs (96 atoms): 862 to 2,388 s each on 4 vCPUs (AMD EPYC, Intel Xeon).", "r²SCAN relaxation of the glass in the DFT code, 6 runs (96 atoms): 106 to 555 s each on 16 vCPUs (AMD EPYC).", "levels of the glass in the DFT code, once with HSE06 and twice with dielectric-dependent PBE0, 6 runs (96 atoms): 224 to 591 s each on 16 vCPUs (AMD EPYC, Intel Xeon).", "melt and quench of the insulator on the channel with PET-MAD, 10 runs (264 atoms): 1,088 to 1,526 s each on 16 vCPUs (AMD EPYC).", "r²SCAN relaxation of the stack in the DFT code, 10 runs (360 atoms): 219 to 447 s each on 16 vCPUs (AMD EPYC)."]}